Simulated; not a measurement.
{"formula": "La5Ge4", "space_group": "Pnma", "property": "relaxed structure and formation energy", "method": {"name": "r²SCAN", "program": "our DFT code", "known_error": "On alloys and other crystals with few anions or none in our tests, it missed measured formation enthalpies by 0.05 eV per atom and volumes by 1.5% on average. Its competing phases and elements may have used any of our builds. Put on one zero, their energies agreed within 0.13 meV per atom in nine of ten, but about one magnetic run in fifty ended in another state."}, "notes": ["The hull is built from a list of measured and predicted phases of these elements, in the same method. Most of those were relaxed by a learned potential and then loosely by DFT, which in a few left the potential's cell as it was.", "The states at the Fermi level are averaged over about 0.1 eV.", "A label such as La1 counts that element's sites, in the structure's order.", "The formation energy is relative to double hcp La and diamond Ge.", "r²SCAN can give a metal moments that are too large, or that the real one lacks, and can choose the wrong order."], "caution": "Some of these results are doubtful; see the notes after them.", "structure": {"cell": {"a": 8.146, "b": 15.552, "c": 8.233}, "sites": [["La", "4c", 0.2247, 0.25, 0.0023], ["La", "8d", 0.0385, 0.1043, 0.6767], ["La", "8d", 0.1075, 0.612, 0.839], ["Ge", "4c", 0.1025, 0.25, 0.3925], ["Ge", "4c", 0.3325, 0.25, 0.6263], ["Ge", "8d", 0.2316, 0.0468, 0.0247]], "relaxed_in": "r²SCAN", "before_relaxation": {"source": "a measured one from the Crystallography Open Database", "space_group": "Pnma", "cell": {"a": 8.076, "b": 15.521, "c": 8.172}, "sites": [["La", "4c", 0.205, 0.25, 0], ["La", "8d", 0.0195, 0.1034, 0.6824], ["La", "8d", 0.1219, 0.6119, 0.8387], ["Ge", "4c", 0.0897, 0.25, 0.3954], ["Ge", "4c", 0.3291, 0.25, 0.6388], ["Ge", "8d", 0.2196, 0.049, 0.0323]]}}, "values": {"formation_energy_eV_per_atom": -0.953, "energy_above_hull_meV_per_atom": 13, "cohesive_energy_eV_per_atom": 4.86, "band_gap_eV": 0.0, "states_at_fermi_level_per_eV_per_atom": 0.29, "unenhanced_sommerfeld_coefficient_mJ_per_K2_per_mol_of_atoms": 0.69, "density_g_per_cm3": 6.27, "volume_Å3_per_atom": 28.97, "magnetic_order": "ferromagnetic", "kind_of_order_is_decided_in_this_method": false, "net_moment_μB_per_formula_unit": 0.9, "dimensions_of_bonding": 3, "is_polar": false, "nearest_neighbours_Å": {"Ge–Ge": 2.69, "La–Ge": 3.07}, "neighbours": {"La1": "6 Ge at 3.17 to 3.37 Å and 8 La at 3.69 to 3.82 Å", "La2": "7 Ge (6 at 3.13 to 3.39 and 1 at 4.05 Å) and 4 La at 3.66 to 4.01 Å", "La3": "6 Ge at 3.07 to 3.34 Å and 4 La at 3.66 to 4.01 Å", "Ge1": "1 Ge at 2.69 Å and 8 La at 3.20 to 3.36 Å", "Ge2": "1 Ge at 2.69 Å and 8 La at 3.22 to 3.37 Å", "Ge3": "8 La (7 at 3.07 to 3.39 and 1 at 4.05 Å) and 1 Ge at 4.06 Å"}, "lowest_mixture_of_other_formulas": [{"formula": "La4Ge3", "space_group": "I-43d", "share_of_atoms": 0.778, "formation_energy_eV_per_atom": -0.974, "structure_is_by_analogy": true}, {"formula": "LaGe", "space_group": "Cmcm", "share_of_atoms": 0.222, "formation_energy_eV_per_atom": -0.942, "structure_is_from": "the Materials Project"}], "energy_above_that_mixture_meV_per_atom": 13}, "measured": ["Measured at an unlisted temperature: a = 8.076 Å, b = 15.521 Å and c = 8.172 Å (Yang et al., Journal of Alloys and Compounds 361, 113, 2003; COD 1533245). The relaxed volume is 1.8% larger. In the measured cell, the relaxed fractional coordinates put every atom within 0.17 Å of its measured place. One Ge atom's nearest Ge in the measured crystal lies at 2.77 Å, and in the relaxed one those two lie 2.69 Å apart. Either the calculation or the measurement may be at fault, since published coordinates are often much less sure than the cell.", "Measured: volume 28.46 Å³/atom (diffraction)."], "notes_on_the_results": {"notes": ["DFT reaches this structure both by itself and after a learned potential has taken the relaxation's first steps. No distortion of lower symmetry was looked for, except any that an order of spins or orbitals brings, so the crystal may be unstable against one.", "An estimate puts this formula's other structure higher. It rests on a stored DFT result in VASP's r²SCAN, shifted by a fit to the scale of our DFT code's r²SCAN. Only the shift depends on a structure that a learned potential relaxed. The nearest is in space group P4_12_12, and is estimated to lie about 30 meV per atom higher.", "The relaxed crystal is itself among the listed phases, and the Materials Project or the COD lists a sample in its space group.", "The magnetic order is undecided, since a rougher run with opposed spins, which are slight within the atomic spheres, ended near or below parallel spins and wasn't followed up.", "It has no gap, as the valence and conduction bands overlap, by at least 0.22 eV."]}, "run_times": {"relaxation_and_ground_state": ["The learned potential PET-MAD, first guess at the structure, which DFT may not use (36 atoms): 14 s on 4 vCPUs (AMD EPYC).", "Our DFT code, r²SCAN single point, 2 runs (36 atoms, 8 k-points, spin-polarised): 54 to 59 s each on 4 vCPUs (AMD EPYC).", "Our DFT code, r²SCAN single point, 11 runs: from 16 s (36 atoms, 36 k-points, light settings) to 2.3 min (36 atoms, 36 k-points, spin-polarised, light settings) on 16 vCPUs (AMD EPYC), summing to 12 min.", "Our DFT code, r²SCAN relaxation, 3 runs (36 atoms, 6 steps): from 63 s (48 k-points) to 2.0 min (48 k-points, spin-polarised) on 16 vCPUs (AMD EPYC), summing to 4.2 min.", "Our DFT code, r²SCAN single point with band energies, 5 runs (36 atoms, 100 k-points, spin-polarised): from 2.2 min (bands at 29 k-points) to 4.1 min (bands at 70 k-points) on 16 vCPUs (AMD EPYC), summing to 14 min.", "Together these used 8.1 vCPU-hours."]}}